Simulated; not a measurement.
{"formula": "WMoSe4", "space_group": "P-6m2", "property": "point defect", "of": {"defect": "Nb on W's site"}, "method": {"name": "DD-RSH-CAM supercell at one k-point, with the atoms held where r²SCAN+rVV10 left them after a search in PBEsol, and corrected for its size", "program": "VASP 6.6.1, with our DFT code for the band gap and the permittivities, and pydefect 0.10.1 for the correction", "known_error": "Four deep acceptors' levels were 0.4 to 1.2 eV deeper than measured."}, "notes": ["Charges from +1 to −1 were calculated, in a supercell of 54 atoms whose images lie 9.9 Å apart. There, at one mean-value k-point, away from Γ, VASP relaxed eight defect structures with PBEsol, and then, with r²SCAN+rVV10, the best at each charge that the defect held. A relaxation stops, often at its first step in the second functional, once it is predicted to gain under 4 meV more in the first or 8 meV in the second, and that gain is counted. One that runs out of steps may have up to 50 meV left. The size correction (after Kumagai and Oba) uses a static permittivity of 6.6 to 15.5 by axis.", "Where Nb has a partly filled d or f shell, its levels are less sure, since its structures and spins are r²SCAN's, and a hybrid too can misplace such a shell.", "Only the nearest neighbours are listed, so longer bonds may be left out."], "caution": "Some of these results are doubtful; see the notes after them.", "values": {"host_band_gap_eV": 1.42, "stable_charges": [0, -1], "transition_levels": [{"charges": "0/-1", "above_valence_band_eV": null, "below_conduction_band_eV": null}]}, "structure": {"cell": {"a": 3.305, "c": 13.125}, "sites": [["W", "1a", 0, 0, 0], ["Mo", "1d", "1/3", "2/3", 0.5], ["Se", "2h", "1/3", "2/3", 0.1267], ["Se", "2i", "2/3", "1/3", 0.3737]], "relaxed_in": "r²SCAN+rVV10", "starting_structure": "a calculated one from the Open Quantum Materials Database"}, "ground_state": {"method": "r²SCAN+rVV10", "program": "our DFT code", "energy_above_hull_meV_per_atom": 3, "magnetic_order": "none"}, "notes_on_the_results": {"notes": ["VASP then ran DD-RSH-CAM on two of the defect's structures and on the perfect cell, with the atoms held. Those are the states that were stable in r²SCAN or might become so, and the hybrid hasn't tested any other charge. The valence-band top is the perfect cell's highest level, moved by r²SCAN's step from its k-point to the true top, and the gap of 1.4 eV is DD-RSH-CAM's by our DFT code. These values leave out spin–orbit coupling, which narrows the ground state's gap by 0.07 eV. DD-RSH-CAM's share of exact exchange falls from 100% at short range to 8% at long range, which is the inverse of the crystal's electronic permittivity, and is half way between at 0.4 Å. Where a band edge is made of d levels whose shell isn't full, DD-RSH-CAM's gap can be far too wide: by 1 to 3 eV in the monoxides from MnO to NiO (Liu et al., 2020, J. Phys.: Condens. Matter 32, 015502). In our tests it is 0.7 eV too wide in TiO₂, whose shell is empty, and in LiCoO₂, whose cobalt has no moment, it is 6.5 eV where HSE06 gives 4.2.", "A carrier is widely spread in the hybrid. In so small a cell its exchange with itself and the size correction then make its level too deep, so that isn't settled. In our tests such acceptors came out 0.15 to 0.35 eV deeper than measured.", "As the Fermi level rises through the gap, the defect's charge goes from 0 to −1. (0/−1) isn't settled, and came out 0.34 eV above the valence-band top and 1.08 eV below the conduction-band bottom. No positive state was found to be stable in the gap.", "Counting from the valence-band top, the study from r²SCAN+rVV10's energies, in HSE06's gap of 1.4 eV, has (0/−1) shallow, about 0.09 eV from the valence-band top by a hydrogen-like model.", "At a charge of 0, with one unpaired electron, it has 6 Se at 2.57 Å, where W had 6 Se at 2.53 Å. At a charge of −1, it has 6 Se at 2.57 Å, where W had 6 Se at 2.53 Å.", "At a charge of 0 a carrier has a wide orbital, which in so small a cell gains up to 0.15 eV too much by exchange with itself, so it may be bound that much less.", "The remaining notes are on the crystal's structure and ground state.", "The crystal's relaxation began in space group Amm2 with 6 atoms in the primitive cell, and ended within 0.03 Å of the higher symmetry of space group P-6m2.", "At its size, the gap in r²SCAN+rVV10 is typically 20 to 40% too narrow, by our tests, and can be under half the real one."]}, "run_times": {"this_property": ["Our DFT code, r²SCAN DFPT permittivity and Born charges with their ground state (6 atoms, 200 k-points, further k-points of its own for the field's response): 37 s on 16 vCPUs (AMD EPYC).", "Our DFT code, RPA@r²SCAN dielectric matrix at one q-point with its ground state (6 atoms, 9 k-points, 1,114 empty bands, 150 eV screening cutoff): 19 s on 16 vCPUs (AMD EPYC).", "Our DFT code, DD-RSH-CAM single point (6 atoms, 128 k-points): 29 s on 16 vCPUs (AMD EPYC).", "Our DFT code, DD-RSH-CAM's screened stand-in single point with band energies (6 atoms, 128 k-points, bands at 4 k-points): 73 s on 16 vCPUs (AMD EPYC).", "Our DFT code, r²SCAN single point, 2 runs (6 atoms): 6 s (96 k-points) and 13 s (363 k-points) on 4 vCPUs (AMD EPYC).", "Our DFT code, r²SCAN single point with band energies, 4 runs (6 atoms): from 12 s (96 k-points, bands at 131 k-points) to 16 s (96 k-points, bands at 56 k-points) on 4 vCPUs (AMD EPYC), summing to 55 s.", "Our DFT code, HSE06 single point with band energies (6 atoms, 128 k-points, bands at 4 k-points): 72 s on 16 vCPUs (AMD EPYC).", "Our DFT code, r²SCAN DFPT Γ-point phonons, permittivity and Born charges with their ground state (6 atoms, 200 k-points, further k-points of its own for the field's response): 44 s on 16 vCPUs (AMD EPYC).", "pydefect, finite-size charge corrections, 8 runs: 2 to 3 s each on 4 vCPUs, summing to 17 s.", "Its runs, timed or not, include those on the perfect crystal, and the semilocal search for the defect's structures."]}}